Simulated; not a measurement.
{"series": "A free film of HfO2 with faces that come from the fluorite cube's {111}, 2 layers of cations thick, at its crystal's own lattice, with 4 × (O replaced by 2 F) on each face of the cell", "what_changes": "the phase and its face", "about": "These values are gathered from the members' own records, and the series may have further members that aren't given here. A pair of members is compared in the methods that have both. The methods disagree on it if two put it in opposite orders, each by more than any stated margin, and it's otherwise too close to tell if one is within that margin. Signs are counted likewise. A percentage is null where the mean size is within the margin. Agreement between methods doesn't show that they're right.", "quantities": [{"quantity": "the mean surface energy of its two faces, against free HF and H2O at 0 K, in J/m²", "methods_and_checks": ["Single points, in VASP unless another code is named, on r²SCAN+rVV10 structures that the learned potential PET-MAD searched, at 0 K with static nuclei. One-shot HSE06 is HSE06's energy and levels on r²SCAN+rVV10's orbitals, without self-consistency. It hasn't been checked against measurements. A search with twice the effort, from another seed, found a lower form, by over 0.02 J/m², in 3 of 34 films with an ending or moved ions that keep their phase. The largest gain was 0.09 J/m², or 8% of their mean surface energy. The records give the forms so found, but a film with no such start may have missed as much."], "members": [{"member": "monoclinic (P2₁/c), (-111)", "note": "It lies on another cut of the crystal than the one that breaks the fewest bonds, on which it ended higher or left its phase. Its cut leaves part of a rumpled layer on each face, so each of its layers here joins parts of two. Like films may lie on either cut, and a difference between them can be mainly due to that. The bare film that its change counts from lies on another cut of the crystal, so that change includes rearranging the film from one cut to the other. Its cut leaves two unlike faces.", "r²SCAN+rVV10": -1.101, "r²SCAN": -1.25, "PBEsol": -1.018, "LDA": -1.143, "one-shot HSE06": -1.079, "HSE06": -1.083}, {"member": "monoclinic (P2₁/c), (111)", "note": "A film that we count as having left this phase is 0.19 J/m² lower in r²SCAN+rVV10. Any faces with which it leaves its phase are passed over, so its faces needn't be those that it has at other thicknesses.", "r²SCAN+rVV10": -0.71, "r²SCAN": -0.822, "PBEsol": -0.612, "LDA": -0.775, "one-shot HSE06": -0.628, "HSE06": -0.631}, {"member": "polar orthorhombic (Pca2₁), (111)", "note": "Its faces have over 11 μC/cm² of uncancelled charge. It was cut through a plane of cations, which left at least one face grooved or stepped, with its outer plane only partly filled. Its layers here are equal groups of cations in order of their heights as cut, and one may span two planes. It's so thin that our marks say little about its phase. It lies on another cut of the crystal than the one that breaks the fewest bonds, on which it ended higher or left its phase. Like films may lie on either cut, and a difference between them can be mainly due to that. The bare film that its change counts from lies on another cut of the crystal, so that change includes rearranging the film from one cut to the other. Its polar shift is only rough, and can be off by up to 40% of the crystal's. It's taken from its middle cations' bonded anions alone, as the film is too thin or too rearranged for their whole cages."}, {"member": "tetragonal (P4₂/nmc), (101)", "note": "It has left its phase, as it was cut."}], "agreement": {"margin": 0.02, "all methods": {"on_each_member's_sign": {"agree": 2, "disagree": 0}, "on_each_pair's_order": {"agree": 1, "disagree": 0}}, "r²SCAN against r²SCAN+rVV10": {"on_each_member's_sign": {"agree": 2, "disagree": 0}, "on_each_pair's_order": {"agree": 1, "disagree": 0}, "mean_difference": -0.131, "mean_absolute_difference_as_percent_of_the_mean_size": 14.4, "mean_absolute_difference_in_changes_between_members_as_percent_of_their_mean_size": 9.5}, "PBEsol against r²SCAN+rVV10": {"on_each_member's_sign": {"agree": 2, "disagree": 0}, "on_each_pair's_order": {"agree": 1, "disagree": 0}, "mean_difference": 0.0905, "mean_absolute_difference_as_percent_of_the_mean_size": 10.0, "mean_absolute_difference_in_changes_between_members_as_percent_of_their_mean_size": 3.8}, "LDA against r²SCAN+rVV10": {"on_each_member's_sign": {"agree": 2, "disagree": 0}, "on_each_pair's_order": {"agree": 1, "disagree": 0}, "mean_difference": -0.0535, "mean_absolute_difference_as_percent_of_the_mean_size": 5.9, "mean_absolute_difference_in_changes_between_members_as_percent_of_their_mean_size": 5.9}, "one-shot HSE06 against r²SCAN+rVV10": {"on_each_member's_sign": {"agree": 2, "disagree": 0}, "on_each_pair's_order": {"agree": 1, "disagree": 0}, "mean_difference": 0.052, "mean_absolute_difference_as_percent_of_the_mean_size": 5.7, "mean_absolute_difference_in_changes_between_members_as_percent_of_their_mean_size": 15.3}, "HSE06 against r²SCAN+rVV10": {"on_each_member's_sign": {"agree": 2, "disagree": 0}, "on_each_pair's_order": {"agree": 1, "disagree": 0}, "mean_difference": 0.0485, "mean_absolute_difference_as_percent_of_the_mean_size": 5.4, "mean_absolute_difference_in_changes_between_members_as_percent_of_their_mean_size": 15.6}}}, {"quantity": "the film's energy over the compound's usual crystal, against free HF and H2O at 0 K, in meV per cation", "methods_and_checks": ["Single points, in VASP unless another code is named, on r²SCAN+rVV10 structures that the learned potential PET-MAD searched, at 0 K with static nuclei. One-shot HSE06 is HSE06's energy and levels on r²SCAN+rVV10's orbitals, without self-consistency. It hasn't been checked against measurements. A search with twice the effort, from another seed, found a lower form, by over 0.02 J/m², in 3 of 34 films with an ending or moved ions that keep their phase. The largest gain was 0.09 J/m², or 8% of their mean surface energy. The records give the forms so found, but a film with no such start may have missed as much."], "members": [{"member": "monoclinic (P2₁/c), (-111)", "note": "It lies on another cut of the crystal than the one that breaks the fewest bonds, on which it ended higher or left its phase. Its cut leaves part of a rumpled layer on each face, so each of its layers here joins parts of two. Like films may lie on either cut, and a difference between them can be mainly due to that. The bare film that its change counts from lies on another cut of the crystal, so that change includes rearranging the film from one cut to the other. Its cut leaves two unlike faces.", "r²SCAN+rVV10": -748.3, "r²SCAN": -849.6, "PBEsol": -692.2, "LDA": -777.2, "one-shot HSE06": -733.3, "HSE06": -736.3}, {"member": "monoclinic (P2₁/c), (111)", "note": "A film that we count as having left this phase is 0.19 J/m² lower in r²SCAN+rVV10. Any faces with which it leaves its phase are passed over, so its faces needn't be those that it has at other thicknesses.", "r²SCAN+rVV10": -538.2, "r²SCAN": -623.4, "PBEsol": -463.7, "LDA": -587.6, "one-shot HSE06": -476.0, "HSE06": -478.4}, {"member": "polar orthorhombic (Pca2₁), (111)", "note": "Its faces have over 11 μC/cm² of uncancelled charge. It was cut through a plane of cations, which left at least one face grooved or stepped, with its outer plane only partly filled. Its layers here are equal groups of cations in order of their heights as cut, and one may span two planes. It's so thin that our marks say little about its phase. It lies on another cut of the crystal than the one that breaks the fewest bonds, on which it ended higher or left its phase. Like films may lie on either cut, and a difference between them can be mainly due to that. The bare film that its change counts from lies on another cut of the crystal, so that change includes rearranging the film from one cut to the other. Its polar shift is only rough, and can be off by up to 40% of the crystal's. It's taken from its middle cations' bonded anions alone, as the film is too thin or too rearranged for their whole cages.", "r²SCAN+rVV10": -683.2, "r²SCAN": -796.4, "PBEsol": -636.7, "LDA": -714.9, "one-shot HSE06": -711.8, "HSE06": -715.4}, {"member": "tetragonal (P4₂/nmc), (101)", "note": "It has left its phase, as it was cut.", "r²SCAN+rVV10": -759.0, "r²SCAN": -859.8, "PBEsol": -673.2, "LDA": -794.5, "one-shot HSE06": -746.8, "HSE06": -750.9}], "agreement": {"margin": 3.0, "all methods": {"on_each_member's_sign": {"agree": 4, "disagree": 0}, "on_each_pair's_order": {"agree": 5, "disagree": 1}}, "r²SCAN against r²SCAN+rVV10": {"on_each_member's_sign": {"agree": 4, "disagree": 0}, "on_each_pair's_order": {"agree": 6, "disagree": 0}, "mean_difference": -100.0, "mean_absolute_difference_as_percent_of_the_mean_size": 14.7, "mean_absolute_difference_in_changes_between_members_as_percent_of_their_mean_size": 11.6}, "PBEsol against r²SCAN+rVV10": {"on_each_member's_sign": {"agree": 4, "disagree": 0}, "on_each_pair's_order": {"agree": 5, "disagree": 1}, "mean_difference": 65.7, "mean_absolute_difference_as_percent_of_the_mean_size": 9.6, "mean_absolute_difference_in_changes_between_members_as_percent_of_their_mean_size": 18.7}, "LDA against r²SCAN+rVV10": {"on_each_member's_sign": {"agree": 4, "disagree": 0}, "on_each_pair's_order": {"agree": 6, "disagree": 0}, "mean_difference": -36.4, "mean_absolute_difference_as_percent_of_the_mean_size": 5.3, "mean_absolute_difference_in_changes_between_members_as_percent_of_their_mean_size": 9.0}, "one-shot HSE06 against r²SCAN+rVV10": {"on_each_member's_sign": {"agree": 4, "disagree": 0}, "on_each_pair's_order": {"agree": 6, "disagree": 0}, "mean_difference": 15.2, "mean_absolute_difference_as_percent_of_the_mean_size": 4.3, "mean_absolute_difference_in_changes_between_members_as_percent_of_their_mean_size": 37.8}, "HSE06 against r²SCAN+rVV10": {"on_each_member's_sign": {"agree": 4, "disagree": 0}, "on_each_pair's_order": {"agree": 6, "disagree": 0}, "mean_difference": 11.9, "mean_absolute_difference_as_percent_of_the_mean_size": 4.1, "mean_absolute_difference_in_changes_between_members_as_percent_of_their_mean_size": 38.5}}}, {"quantity": "the film's gap, in eV", "methods_and_checks": ["Single points, in VASP unless another code is named, on r²SCAN+rVV10 structures that the learned potential PET-MAD searched, at 0 K with static nuclei. One-shot HSE06 is HSE06's energy and levels on r²SCAN+rVV10's orbitals, without self-consistency. The crystals' ionisation energies in HSE06, one-shot or self-consistent, against 9 from photoemission on oxides and GaN: 7% off on average (our mark is 10%), and 3 are too large in size; the changes between them are 71% off (mark 50%), and 24 of 27 go the right way. This missed our marks. A search with twice the effort, from another seed, found a lower form, by over 0.02 J/m², in 3 of 34 films with an ending or moved ions that keep their phase. The largest gain was 0.09 J/m², or 8% of their mean surface energy. The records give the forms so found, but a film with no such start may have missed as much. One-shot gaps are wider than self-consistent ones by 10% in TiO2, 32% in CeO2, and within 5% of them in our other compounds that had both."], "members": [{"member": "monoclinic (P2₁/c), (-111)", "note": "It lies on another cut of the crystal than the one that breaks the fewest bonds, on which it ended higher or left its phase. Its cut leaves part of a rumpled layer on each face, so each of its layers here joins parts of two. Like films may lie on either cut, and a difference between them can be mainly due to that. The bare film that its change counts from lies on another cut of the crystal, so that change includes rearranging the film from one cut to the other. Its cut leaves two unlike faces.", "r²SCAN+rVV10": 5.64, "one-shot HSE06": 6.94, "HSE06": 6.84}, {"member": "monoclinic (P2₁/c), (111)", "note": "A film that we count as having left this phase is 0.19 J/m² lower in r²SCAN+rVV10. Any faces with which it leaves its phase are passed over, so its faces needn't be those that it has at other thicknesses.", "r²SCAN+rVV10": 5.47, "one-shot HSE06": 6.86, "HSE06": 6.75}, {"member": "polar orthorhombic (Pca2₁), (111)", "note": "Its faces have over 11 μC/cm² of uncancelled charge. It was cut through a plane of cations, which left at least one face grooved or stepped, with its outer plane only partly filled. Its layers here are equal groups of cations in order of their heights as cut, and one may span two planes. It's so thin that our marks say little about its phase. It lies on another cut of the crystal than the one that breaks the fewest bonds, on which it ended higher or left its phase. Like films may lie on either cut, and a difference between them can be mainly due to that. The bare film that its change counts from lies on another cut of the crystal, so that change includes rearranging the film from one cut to the other. Its polar shift is only rough, and can be off by up to 40% of the crystal's. It's taken from its middle cations' bonded anions alone, as the film is too thin or too rearranged for their whole cages.", "r²SCAN+rVV10": 5.9, "one-shot HSE06": 7.22, "HSE06": 7.12}, {"member": "tetragonal (P4₂/nmc), (101)", "note": "It has left its phase, as it was cut.", "r²SCAN+rVV10": 5.84, "one-shot HSE06": 7.19, "HSE06": 7.09}], "agreement": {"margin": 0.05, "all methods": {"on_each_member's_sign": {"agree": 4, "disagree": 0}, "on_each_pair's_order": {"agree": 5, "disagree": 0, "too_close_to_tell": 1}}, "one-shot HSE06 against r²SCAN+rVV10": {"on_each_member's_sign": {"agree": 4, "disagree": 0}, "on_each_pair's_order": {"agree": 5, "disagree": 0, "too_close_to_tell": 1}, "mean_difference": 1.34, "mean_absolute_difference_as_percent_of_the_mean_size": 23.5, "mean_absolute_difference_in_changes_between_members_as_percent_of_their_mean_size": 20.1}, "HSE06 against r²SCAN+rVV10": {"on_each_member's_sign": {"agree": 4, "disagree": 0}, "on_each_pair's_order": {"agree": 5, "disagree": 0, "too_close_to_tell": 1}, "mean_difference": 1.24, "mean_absolute_difference_as_percent_of_the_mean_size": 21.7, "mean_absolute_difference_in_changes_between_members_as_percent_of_their_mean_size": 18.1}}}, {"quantity": "the crystal's ionisation energy through the film's faces, as their mean, in eV", "methods_and_checks": ["Single points, in VASP unless another code is named, on r²SCAN+rVV10 structures that the learned potential PET-MAD searched, at 0 K with static nuclei. One-shot HSE06 is HSE06's energy and levels on r²SCAN+rVV10's orbitals, without self-consistency. The crystals' ionisation energies in HSE06, one-shot or self-consistent, against 9 from photoemission on oxides and GaN: 7% off on average (our mark is 10%), and 3 are too large in size; the changes between them are 71% off (mark 50%), and 24 of 27 go the right way. This missed our marks. A search with twice the effort, from another seed, found a lower form, by over 0.02 J/m², in 3 of 34 films with an ending or moved ions that keep their phase. The largest gain was 0.09 J/m², or 8% of their mean surface energy. The records give the forms so found, but a film with no such start may have missed as much. One-shot gaps are wider than self-consistent ones by 10% in TiO2, 32% in CeO2, and within 5% of them in our other compounds that had both."], "members": [{"member": "monoclinic (P2₁/c), (-111)", "note": "It lies on another cut of the crystal than the one that breaks the fewest bonds, on which it ended higher or left its phase. Its cut leaves part of a rumpled layer on each face, so each of its layers here joins parts of two. Like films may lie on either cut, and a difference between them can be mainly due to that. The bare film that its change counts from lies on another cut of the crystal, so that change includes rearranging the film from one cut to the other. Its cut leaves two unlike faces.", "r²SCAN+rVV10": 10.06, "one-shot HSE06": 10.8, "HSE06": 10.96}, {"member": "monoclinic (P2₁/c), (111)", "note": "A film that we count as having left this phase is 0.19 J/m² lower in r²SCAN+rVV10. Any faces with which it leaves its phase are passed over, so its faces needn't be those that it has at other thicknesses.", "r²SCAN+rVV10": 10.15, "one-shot HSE06": 10.88, "HSE06": 11.03}, {"member": "polar orthorhombic (Pca2₁), (111)", "note": "Its faces have over 11 μC/cm² of uncancelled charge. It was cut through a plane of cations, which left at least one face grooved or stepped, with its outer plane only partly filled. Its layers here are equal groups of cations in order of their heights as cut, and one may span two planes. It's so thin that our marks say little about its phase. It lies on another cut of the crystal than the one that breaks the fewest bonds, on which it ended higher or left its phase. Like films may lie on either cut, and a difference between them can be mainly due to that. The bare film that its change counts from lies on another cut of the crystal, so that change includes rearranging the film from one cut to the other. Its polar shift is only rough, and can be off by up to 40% of the crystal's. It's taken from its middle cations' bonded anions alone, as the film is too thin or too rearranged for their whole cages."}, {"member": "tetragonal (P4₂/nmc), (101)", "note": "It has left its phase, as it was cut."}], "agreement": {"margin": 0.05, "all methods": {"on_each_member's_sign": {"agree": 2, "disagree": 0}, "on_each_pair's_order": {"agree": 1, "disagree": 0}}, "one-shot HSE06 against r²SCAN+rVV10": {"on_each_member's_sign": {"agree": 2, "disagree": 0}, "on_each_pair's_order": {"agree": 1, "disagree": 0}, "mean_difference": 0.735, "mean_absolute_difference_as_percent_of_the_mean_size": 7.3, "mean_absolute_difference_in_changes_between_members_as_percent_of_their_mean_size": 11.1}, "HSE06 against r²SCAN+rVV10": {"on_each_member's_sign": {"agree": 2, "disagree": 0}, "on_each_pair's_order": {"agree": 1, "disagree": 0}, "mean_difference": 0.89, "mean_absolute_difference_as_percent_of_the_mean_size": 8.8, "mean_absolute_difference_in_changes_between_members_as_percent_of_their_mean_size": 22.2}}}, {"quantity": "the energy of the change from the bare film, against free HF and H2O at 0 K, in eV for each (O replaced by 2 F)", "methods_and_checks": ["Single points, in VASP unless another code is named, on r²SCAN+rVV10 structures that the learned potential PET-MAD searched, at 0 K with static nuclei. One-shot HSE06 is HSE06's energy and levels on r²SCAN+rVV10's orbitals, without self-consistency. It hasn't been checked against measurements. A search with twice the effort, from another seed, found a lower form, by over 0.02 J/m², in 3 of 34 films with an ending or moved ions that keep their phase. The largest gain was 0.09 J/m², or 8% of their mean surface energy. The records give the forms so found, but a film with no such start may have missed as much."], "members": [{"member": "monoclinic (P2₁/c), (-111)", "note": "It lies on another cut of the crystal than the one that breaks the fewest bonds, on which it ended higher or left its phase. Its cut leaves part of a rumpled layer on each face, so each of its layers here joins parts of two. Like films may lie on either cut, and a difference between them can be mainly due to that. The bare film that its change counts from lies on another cut of the crystal, so that change includes rearranging the film from one cut to the other. Its cut leaves two unlike faces.", "r²SCAN+rVV10": -1.739, "r²SCAN": -1.685, "PBEsol": -1.472, "LDA": -1.705, "one-shot HSE06": -1.48, "HSE06": -1.48}, {"member": "monoclinic (P2₁/c), (111)", "note": "A film that we count as having left this phase is 0.19 J/m² lower in r²SCAN+rVV10. Any faces with which it leaves its phase are passed over, so its faces needn't be those that it has at other thicknesses.", "r²SCAN+rVV10": -1.814, "r²SCAN": -1.728, "PBEsol": -1.503, "LDA": -1.812, "one-shot HSE06": -1.48, "HSE06": -1.479}, {"member": "polar orthorhombic (Pca2₁), (111)", "note": "Its faces have over 11 μC/cm² of uncancelled charge. It was cut through a plane of cations, which left at least one face grooved or stepped, with its outer plane only partly filled. Its layers here are equal groups of cations in order of their heights as cut, and one may span two planes. It's so thin that our marks say little about its phase. It lies on another cut of the crystal than the one that breaks the fewest bonds, on which it ended higher or left its phase. Like films may lie on either cut, and a difference between them can be mainly due to that. The bare film that its change counts from lies on another cut of the crystal, so that change includes rearranging the film from one cut to the other. Its polar shift is only rough, and can be off by up to 40% of the crystal's. It's taken from its middle cations' bonded anions alone, as the film is too thin or too rearranged for their whole cages.", "r²SCAN+rVV10": -1.852, "r²SCAN": -1.813, "PBEsol": -1.596, "LDA": -1.833, "one-shot HSE06": -1.645, "HSE06": -1.646}, {"member": "tetragonal (P4₂/nmc), (101)", "note": "It has left its phase, as it was cut.", "r²SCAN+rVV10": -1.918, "r²SCAN": -1.878, "PBEsol": -1.63, "LDA": -1.895, "one-shot HSE06": -1.698, "HSE06": -1.699}], "agreement": {"margin": 0.03, "all methods": {"on_each_member's_sign": {"agree": 4, "disagree": 0}, "on_each_pair's_order": {"agree": 4, "disagree": 0, "too_close_to_tell": 2}}, "r²SCAN against r²SCAN+rVV10": {"on_each_member's_sign": {"agree": 4, "disagree": 0}, "on_each_pair's_order": {"agree": 6, "disagree": 0}, "mean_difference": 0.0548, "mean_absolute_difference_as_percent_of_the_mean_size": 3.0, "mean_absolute_difference_in_changes_between_members_as_percent_of_their_mean_size": 27.0}, "PBEsol against r²SCAN+rVV10": {"on_each_member's_sign": {"agree": 4, "disagree": 0}, "on_each_pair's_order": {"agree": 6, "disagree": 0}, "mean_difference": 0.281, "mean_absolute_difference_as_percent_of_the_mean_size": 15.3, "mean_absolute_difference_in_changes_between_members_as_percent_of_their_mean_size": 32.3}, "LDA against r²SCAN+rVV10": {"on_each_member's_sign": {"agree": 4, "disagree": 0}, "on_each_pair's_order": {"agree": 5, "disagree": 0, "too_close_to_tell": 1}, "mean_difference": 0.0195, "mean_absolute_difference_as_percent_of_the_mean_size": 1.1, "mean_absolute_difference_in_changes_between_members_as_percent_of_their_mean_size": 17.4}, "one-shot HSE06 against r²SCAN+rVV10": {"on_each_member's_sign": {"agree": 4, "disagree": 0}, "on_each_pair's_order": {"agree": 5, "disagree": 0, "too_close_to_tell": 1}, "mean_difference": 0.255, "mean_absolute_difference_as_percent_of_the_mean_size": 13.9, "mean_absolute_difference_in_changes_between_members_as_percent_of_their_mean_size": 73.0}, "HSE06 against r²SCAN+rVV10": {"on_each_member's_sign": {"agree": 4, "disagree": 0}, "on_each_pair's_order": {"agree": 5, "disagree": 0, "too_close_to_tell": 1}, "mean_difference": 0.255, "mean_absolute_difference_as_percent_of_the_mean_size": 13.9, "mean_absolute_difference_in_changes_between_members_as_percent_of_their_mean_size": 74.3}}}, {"quantity": "the mean surface stress, in N/m", "methods_and_checks": ["Single points, in VASP unless another code is named, on r²SCAN+rVV10 structures that the learned potential PET-MAD searched, at 0 K with static nuclei. One-shot HSE06 is HSE06's energy and levels on r²SCAN+rVV10's orbitals, without self-consistency. It hasn't been checked against measurements. A search with twice the effort, from another seed, found a lower form, by over 0.02 J/m², in 3 of 34 films with an ending or moved ions that keep their phase. The largest gain was 0.09 J/m², or 8% of their mean surface energy. The records give the forms so found, but a film with no such start may have missed as much."], "members": [{"member": "monoclinic (P2₁/c), (-111)", "note": "It lies on another cut of the crystal than the one that breaks the fewest bonds, on which it ended higher or left its phase. Its cut leaves part of a rumpled layer on each face, so each of its layers here joins parts of two. Like films may lie on either cut, and a difference between them can be mainly due to that. The bare film that its change counts from lies on another cut of the crystal, so that change includes rearranging the film from one cut to the other. Its cut leaves two unlike faces.", "r²SCAN+rVV10": 0.12}, {"member": "monoclinic (P2₁/c), (111)", "note": "A film that we count as having left this phase is 0.19 J/m² lower in r²SCAN+rVV10. Any faces with which it leaves its phase are passed over, so its faces needn't be those that it has at other thicknesses.", "r²SCAN+rVV10": -0.72}, {"member": "polar orthorhombic (Pca2₁), (111)", "note": "Its faces have over 11 μC/cm² of uncancelled charge. It was cut through a plane of cations, which left at least one face grooved or stepped, with its outer plane only partly filled. Its layers here are equal groups of cations in order of their heights as cut, and one may span two planes. It's so thin that our marks say little about its phase. It lies on another cut of the crystal than the one that breaks the fewest bonds, on which it ended higher or left its phase. Like films may lie on either cut, and a difference between them can be mainly due to that. The bare film that its change counts from lies on another cut of the crystal, so that change includes rearranging the film from one cut to the other. Its polar shift is only rough, and can be off by up to 40% of the crystal's. It's taken from its middle cations' bonded anions alone, as the film is too thin or too rearranged for their whole cages."}, {"member": "tetragonal (P4₂/nmc), (101)", "note": "It has left its phase, as it was cut."}]}]}